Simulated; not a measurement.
{"formula": "AgGaSiS4", "space_group": "I-4", "property": "point defect", "of": {"defect": "S vacancy"}, "method": {"name": "DD-RSH-CAM supercell at one k-point, with the atoms held where r²SCAN left them after a search in PBEsol, and corrected for its size", "program": "VASP 6.6.1, with our DFT code for the band gap and the permittivities, and pydefect 0.10.1 for the correction", "known_error": "Seven anion vacancies' levels were 0.2 eV from measured ones on average."}, "notes": ["Charges from +2 to −2 were calculated, in a supercell of 56 atoms whose images lie 11.5 Å apart. There, at one mean-value k-point, away from Γ, VASP relaxed 14 defect structures with PBEsol, and then, with r²SCAN, the best at each charge that the defect held. A relaxation stops, often at its first step in the second functional, once it is predicted to gain under 4 meV more in the first or 8 meV in the second, and that gain is counted. One that runs out of steps may have up to 50 meV left. The size correction (after Kumagai and Oba) uses a static permittivity of 8.1 to 8.2 by axis.", "Only the nearest neighbours are listed, so longer bonds may be left out.", "The remaining notes are on the crystal's structure and ground state.", "r²SCAN puts Cu's and Ag's filled d levels too high, so such a compound's gap is typically 0.6 to 1.1 eV too narrow, and can close."], "values": {"host_band_gap_eV": 4.28, "stable_charges": [2, 0, -1, -2], "transition_levels": [{"charges": "+2/0", "above_valence_band_eV": 1.41, "below_conduction_band_eV": 2.87}, {"charges": "0/-1", "above_valence_band_eV": 2.68, "below_conduction_band_eV": 1.59}, {"charges": "-1/-2", "above_valence_band_eV": 3.35, "below_conduction_band_eV": 0.93}]}, "structure": {"cell": {"a": 5.735, "c": 9.425}, "sites": [["Ag", "2a", 0, 0, 0], ["Ga", "2b", 0, 0, 0.5], ["Si", "2c", 0, 0.5, 0.25], ["S", "8g", 0.2093, 0.253, 0.3617]], "relaxed_in": "r²SCAN", "starting_structure": "a calculated one from the Alexandria database"}, "ground_state": {"method": "r²SCAN", "program": "our DFT code", "energy_above_hull_meV_per_atom": 0, "magnetic_order": "none"}, "notes_on_the_results": {"notes": ["VASP then ran DD-RSH-CAM on six of the defect's structures and on the perfect cell, with the atoms held. Those are the states that were stable in r²SCAN or might become so, and the hybrid hasn't tested any other charge. The valence-band top is the perfect cell's highest level, moved by r²SCAN's step from its k-point to the true top, and the gap of 4.3 eV is DD-RSH-CAM's by our DFT code. DD-RSH-CAM's share of exact exchange falls from 100% at short range to 18% at long range, which is the inverse of the crystal's electronic permittivity, and is half way between at 0.4 Å.", "As the Fermi level rises through the gap, the defect's charge goes from +2 to 0, then −1, then −2. (+2/0) lies 1.41 eV above the valence-band top and 2.87 eV below the conduction-band bottom. It takes more than one electron at once (negative U), and there the charge +1 lies 0.34 eV higher. (0/−1) lies 2.68 eV above the valence-band top and 1.59 eV below the conduction-band bottom. (−1/−2) lies 3.35 eV above the valence-band top and 0.93 eV below the conduction-band bottom.", "Counting from the valence-band top, the study from r²SCAN's energies, in HSE06's gap of 3.6 eV, has (+2/0) at 0.88 eV; (0/−1) at 2.21 eV; (−1/−2) at 2.85 eV. That puts (+2/0) 2.68 eV, (0/−1) 1.35 eV and (−1/−2) 0.71 eV below HSE06's conduction-band bottom.", "At a charge of +2, its nearest Si (at first 2.13 Å away) moves about 0.9 Å outwards, its nearest Ga (at first 2.29 Å away) moves about 0.9 Å outwards, and its nearest Ag (at first 2.55 Å away) moves about 0.6 Å outwards. At a charge of 0, one Ag atom nearby moves 1.6 Å towards the site, and then has 1 Si at 2.51 Å, 1 Ga at 2.62 Å and 1 S at 2.70 Å. At a charge of −1, with one unpaired electron and 62% of the atoms' spin on one Ga, one Ag and one Si, one Ag atom nearby moves 1.6 Å towards the site, and then has 1 Si at 2.49 Å, 1 Ga at 2.57 Å and 1 S at 2.70 Å. At a charge of −2, one Ag atom nearby moves 1.5 Å towards the site, and then has 1 Si at 2.46 Å, 1 Ga at 2.52 Å and 1 S at 2.78 Å."]}, "run_times": {"this_property": ["Our DFT code, r²SCAN DFPT permittivity and Born charges with their ground state (7 atoms, 4×4×4 k-mesh, further k-points of its own for the field's response): 19 s on 4 vCPUs (AMD EPYC).", "Our DFT code, RPA@r²SCAN dielectric matrix at one q-point with its ground state (7 atoms, 4 k-points, 647 empty bands, 150 eV screening cutoff): 13 s on 16 vCPUs (AMD EPYC).", "Our DFT code, DD-RSH-CAM single point (7 atoms, 4×4×4 k-mesh): 15 s on 16 vCPUs (AMD EPYC).", "Our DFT code, DD-RSH-CAM's screened stand-in single point with band energies (7 atoms, 4×4×4 k-mesh, bands at 3 k-points): 40 s on 16 vCPUs (Intel Xeon).", "Our DFT code, r²SCAN single point (7 atoms, 4×4×4 k-mesh): 6 s on 4 vCPUs (AMD EPYC).", "Our DFT code, HSE06 single point with band energies (7 atoms, 4×4×4 k-mesh, bands at 3 k-points): 27 s on 16 vCPUs (AMD EPYC).", "Our DFT code, r²SCAN single point with band energies (7 atoms, 5×5×5 k-mesh, bands at 4 k-points): 7 s on 4 vCPUs (AMD EPYC).", "Our DFT code, r²SCAN DFPT Γ-point phonons, permittivity and Born charges with their ground state (7 atoms, 4×4×4 k-mesh, further k-points of its own for the field's response): 15 s on 16 vCPUs (AMD EPYC).", "pydefect, finite-size charge corrections, 28 runs: 2 to 4 s each on 4 vCPUs, summing to 62 s.", "Its runs, timed or not, include those on the perfect crystal, and the semilocal search for the defect's structures."]}}